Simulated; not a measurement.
{"material": "amorphous SiO₂/largely crystalline HfO₂ with an oxide layer of 75% Gd and 25% Ge", "family": "dipole layers between amorphous silica and largely crystalline hafnia", "design": {"dopant": "Ge", "codopant": "Gd", "share": 75}, "added_cations_1e14_per_cm2": {"Gd": 5.44, "Ge": 1.81}, "method": "Learned potentials made this structure. NEP89 quenched the two films, and PET-MAD relaxed them, and then, with every mass set to 25 u, melted the middle of the stack at 5000 K, held it at 3200 K for 4.5 ps, cooled it to 1400 K in 9 ps and then to 100 K, and relaxed it. r²SCAN in VASP at 420 eV (PAW, Γ point, dipole correction) then relaxed it for up to 12 steps, towards 0.12 eV/Å. Atoms tagged 0 stayed where the potentials put them, and those tagged 2 moved as one body. A threshold shift is the vacuum step of a blank, which is the same stack with a layer of HfO₂, less this stack's. The learned potential is poor for open 4f shells, so it melted Y in place of Gd, and only the DFT relaxation tells the two apart. There Gd is trivalent, with its 4f electrons held in the core, so their levels are left out of the gap. Our DFT code has no PAW file of Eu, Gd or Yb with 4f in the core, so VASP calculated these cells. The undoped ones are our DFT code's.", "check_against_measurements": "This method missed its check: for six elements, differences between mean shifts were 0.32 V off, where 0.25 was allowed and predicting no change gives 0.44. That supports a large change's direction, and not its size. The other quantities are unchecked. Measured with Gd alone, in other stacks: about −0.35 V from a cap of unknown dose, though +0.11 V without the gate's silicon overlayer (Caraveo-Frescas et al., Applied Physics Letters, 2012). No measured shift was compared for Ge.", "limits": "There is no silicon channel, gate metal or fixed charge, and the layer was put at the interface by hand. The potentials have no explicit long-range electrostatics. PET-MAD's energies favour large dipoles more than r²SCAN's do, so it probably exaggerates differences between layers. The slab's free faces can set its gap. The melt's height is fixed by an assumed volume for each oxide, which the added thickness mostly repeats.", "note": "This is one small glass. Its step scatters from glass to glass by 0.6 to 1.2 V, depending on the layer, so only the mean of many is a prediction. A state's shares are of its weight inside VASP's PAW spheres, and another division would give other shares.", "zero_of_the_shifts": "The blank only adds HfO₂ to HfO₂, which should shift nothing, yet its vacuum step lies 0.26 ± 0.05 V from that of the stack with no layer, for an unknown cause. So the zero of these shifts is unsure by about that much, and those from the blank were mostly more negative than the measured ones.", "threshold_shift_of_all_cells_V": {"mean": -0.382, "standard_error": 0.074, "cells": 127, "mean_from_the_stack_with_no_layer": -0.122}, "r2SCAN": {"vacuum_step_hafnia_less_silica_eV": -1.79, "slab_gap_eV": 3.929, "highest_filled_state_shares": {"O": 0.97, "Si": 0.01, "Hf": 0.0, "Gd": 0.02, "Ge": 0.0}, "lowest_empty_state_shares": {"O": 0.15, "Si": 0.0, "Hf": 0.84, "Gd": 0.01, "Ge": 0.0}, "threshold_shift_V": 0.874, "largest_force_left_eV_per_angstrom": 0.099, "dopants": {"Gd": {"effective_coordination_number": 4.94, "oxygen_bond_angstrom": 2.281, "share_of_its_oxygens_on_Si": 0.36, "share_of_its_oxygens_on_Hf": 0.76}, "Ge": {"effective_coordination_number": 4.36, "oxygen_bond_angstrom": 1.788, "share_of_its_oxygens_on_Si": 0.56, "share_of_its_oxygens_on_Hf": 0.56}}, "Si_O_Si_bridges": 41, "oxygens_on_one_Si": 14, "O_O_bonds": 0}, "structure_from_the_learned_potentials": {"cell_angstrom": [10.5, 10.5, 30.0], "elements": "O O O O O O O O O O Si O O Si O Si O Si Si Si O O Si O Si Si O O O O O O O O O Si Si Si Si O O O O Si Si Si Si O O O O O O Si O Si Si Si O Si Si O O O Si O O O O O O O O O Hf O O Hf O O O O Hf Hf O Hf Hf O O O O O O O Hf Hf Hf O O O Hf O O O O Hf O O O O O Hf Hf O O O O Hf O O O Hf Hf O O Hf Hf O O O Hf O Hf O O Hf Hf O Hf O Hf O O O Gd O O Gd Gd O Ge O O O O O Gd O Gd Ge O O Gd O O", "tags": "111111010110011001101100110001111110100000001100101011010100010101000000212212122222111121121111122112211112221212222211212122112222211111212211111111111111111111111", "positions_angstrom": [[10.296, 2.38, 14.467], [10.244, 7.47, 13.738], [8.556, 9.527, 10.496], [4.549, 2.374, 11.995], [10.464, 4.788, 10.852], [8.918, 9.017, 15.496], [4.453, 9.65, 7.116], [0.592, 4.898, 13.79], [8.537, 1.467, 6.668], [8.694, 6.875, 11.091], [4.882, 6.033, 12.773], [7.376, 3.233, 5.355], [0.946, 4.693, 7.356], [6.19, 1.403, 14.712], [5.634, 0.189, 10.954], [6.876, 3.673, 9.278], [5.668, 2.308, 6.88], [4.713, 0.74, 12.185], [1.076, 3.594, 10.755], [7.638, 4.477, 6.396], [7.692, 4.568, 10.368], [6.979, 2.112, 9.742], [7.037, 1.801, 6.14], [3.736, 7.984, 9.175], [3.456, 3.356, 12.688], [9.978, 10.126, 9.92], [4.227, 7.091, 6.768], [0.634, 2.072, 6.948], [2.06, 8.692, 7.25], [4.274, 7.322, 13.542], [6.429, 2.93, 14.186], [4.62, 6.295, 11.183], [7.285, 10.408, 18.085], [0.351, 2.734, 12.035], [10.124, 10.212, 13.756], [10.15, 5.696, 7.38], [7.874, 8.284, 11.274], [1.544, 3.213, 7.686], [5.978, 0.838, 9.527], [6.539, 0.26, 5.763], [0.088, 8.867, 9.082], [5.784, 6.479, 8.745], [7.687, 3.846, 7.894], [4.573, 2.698, 8.006], [0.56, 6.352, 14.547], [5.087, 7.29, 9.977], [0.469, 8.68, 7.5], [9.09, 5.178, 6.255], [6.336, 8.098, 10.717], [5.279, 3.87, 8.92], [2.033, 6.85, 15.013], [10.352, 9.984, 6.724], [2.491, 3.878, 11.464], [9.312, 8.803, 13.922], [9.738, 0.863, 8.855], [10.23, 3.569, 13.362], [5.798, 6.813, 7.138], [9.052, 5.488, 10.358], [4.536, 1.378, 8.961], [9.944, 0.983, 7.254], [3.575, 8.362, 7.586], [5.686, 7.451, 15.784], [6.461, 5.6, 6.309], [2.76, 2.586, 13.941], [6.073, 9.755, 6.979], [5.632, 0.496, 13.514], [9.519, 5.755, 8.873], [6.605, 8.215, 6.827], [3.15, 3.108, 7.345], [6.627, 10.364, 8.395], [1.504, 2.949, 9.273], [10.481, 7.232, 6.983], [4.629, 1.373, 22.828], [8.72, 4.113, 13.174], [1.126, 8.094, 24.218], [1.124, 9.348, 22.634], [3.813, 6.09, 16.464], [6.375, 5.51, 23.117], [1.086, 5.927, 19.044], [1.129, 6.623, 22.83], [6.375, 4.135, 24.588], [8.123, 9.35, 22.635], [9.876, 5.512, 23.118], [4.628, 2.843, 24.219], [6.681, 5.208, 20.953], [1.041, 8.069, 19.657], [1.201, 4.427, 20.46], [9.826, 0.322, 21.055], [8.126, 6.626, 22.827], [7.361, 7.12, 17.815], [8.298, 4.732, 18.819], [1.129, 4.097, 22.638], [5.759, 0.199, 20.79], [7.75, 2.009, 19.788], [1.854, 6.066, 17.077], [1.016, 1.115, 20.459], [2.432, 10.0, 17.341], [2.878, 1.695, 24.645], [2.876, 4.136, 24.596], [9.853, 5.258, 21.026], [7.832, 6.764, 19.695], [9.871, 1.697, 24.645], [2.878, 6.947, 24.645], [5.398, 3.86, 16.896], [3.288, 0.059, 12.332], [5.871, 5.783, 17.043], [1.632, 4.108, 16.979], [6.376, 9.387, 24.593], [8.126, 1.378, 22.819], [4.626, 6.625, 22.826], [2.89, 0.331, 21.039], [9.874, 0.26, 23.118], [4.81, 4.625, 20.359], [6.375, 6.944, 24.644], [9.876, 6.946, 24.644], [4.632, 9.35, 22.633], [4.623, 4.098, 22.636], [2.876, 0.261, 23.118], [6.468, 8.1, 20.318], [1.148, 10.122, 19.13], [1.125, 1.373, 22.834], [4.611, 8.893, 20.55], [4.628, 8.094, 24.217], [2.795, 8.003, 20.532], [2.876, 9.388, 24.586], [8.126, 2.844, 24.214], [4.033, 1.296, 19.655], [2.418, 2.697, 20.139], [8.126, 4.102, 22.632], [6.381, 1.694, 24.642], [8.125, 8.095, 24.219], [9.874, 4.138, 24.589], [6.378, 0.258, 23.117], [10.366, 2.868, 20.117], [5.207, 2.897, 19.506], [9.648, 0.812, 15.583], [8.467, 3.646, 20.533], [5.21, 1.407, 16.001], [1.126, 2.846, 24.222], [9.405, 7.986, 19.84], [2.877, 5.508, 23.122], [9.871, 9.388, 24.59], [5.091, 5.867, 18.894], [3.151, 1.421, 17.808], [1.352, 0.744, 12.822], [0.468, 0.094, 11.06], [6.434, 5.695, 13.205], [7.873, 10.198, 20.155], [9.562, 4.311, 17.017], [1.713, 8.06, 17.78], [7.278, 4.453, 14.122], [10.483, 6.091, 16.074], [3.469, 9.081, 15.88], [7.531, 0.703, 15.32], [4.086, 4.719, 13.288], [2.98, 5.243, 21.004], [7.029, 9.02, 16.502], [7.667, 4.979, 15.766], [6.885, 2.054, 17.685], [3.927, 7.516, 15.25], [0.903, 0.289, 16.322], [8.988, 2.263, 16.921], [3.503, 2.939, 16.195], [4.131, 9.841, 18.843], [8.055, 8.624, 12.886]]}, "structure_after_r2SCAN": {"cell_angstrom": [10.5, 10.5, 30.0], "elements": "O O O O O O O O O O Si O O Si O Si O Si Si Si O O Si O Si Si O O O O O O O O O Si Si Si Si O O O O Si Si Si Si O O O O O O Si O Si Si Si O Si Si O O O Si O O O O O O O O O Hf O O Hf O O O O Hf Hf O Hf Hf O O O O O O O Hf Hf Hf O O O Hf O O O O Hf O O O O O Hf Hf O O O O Hf O O O Hf Hf O O Hf Hf O O O Hf O Hf O O Hf Hf O Hf O Hf O O O Gd O O Gd Gd O Ge O O O O O Gd O Gd Ge O O Gd O O", "tags": "111111010110011001101100110001111110100000001100101011010100010101000000212212122222111121121111122112211112221212222211212122112222211111212211111111111111111111111", "positions_angstrom": [[10.111, 2.232, 14.397], [10.051, 7.313, 13.624], [8.488, 9.494, 10.456], [4.386, 2.182, 11.923], [10.4, 4.735, 10.859], [8.757, 8.86, 15.421], [4.453, 9.65, 7.116], [0.395, 4.727, 13.678], [8.537, 1.467, 6.668], [8.664, 6.877, 11.054], [4.785, 5.883, 12.672], [7.376, 3.233, 5.355], [0.946, 4.693, 7.356], [6.024, 1.221, 14.574], [5.608, 0.099, 10.894], [6.876, 3.673, 9.278], [5.668, 2.308, 6.88], [4.593, 0.547, 12.082], [0.999, 3.532, 10.743], [7.638, 4.477, 6.396], [7.662, 4.582, 10.362], [6.97, 2.113, 9.767], [7.037, 1.801, 6.14], [3.736, 7.984, 9.175], [3.362, 3.214, 12.634], [9.921, 10.102, 9.905], [4.227, 7.091, 6.768], [0.634, 2.072, 6.948], [2.06, 8.692, 7.25], [4.085, 7.147, 13.398], [6.226, 2.743, 14.023], [4.56, 6.155, 11.085], [6.925, 10.176, 17.884], [0.253, 2.608, 11.953], [9.977, 10.051, 13.668], [10.15, 5.696, 7.38], [7.789, 8.252, 11.228], [1.544, 3.213, 7.686], [5.978, 0.838, 9.527], [6.539, 0.26, 5.763], [0.088, 8.867, 9.082], [5.784, 6.479, 8.745], [7.687, 3.846, 7.894], [4.573, 2.698, 8.006], [0.356, 6.177, 14.412], [5.035, 7.238, 9.964], [0.469, 8.68, 7.5], [9.09, 5.178, 6.255], [6.248, 8.042, 10.736], [5.279, 3.87, 8.92], [1.837, 6.657, 14.864], [10.352, 9.984, 6.724], [2.391, 3.831, 11.481], [9.162, 8.663, 13.849], [9.738, 0.863, 8.855], [10.057, 3.386, 13.257], [5.798, 6.813, 7.138], [9.026, 5.484, 10.347], [4.536, 1.378, 8.961], [9.944, 0.983, 7.254], [3.575, 8.362, 7.586], [5.443, 7.157, 15.628], [6.461, 5.6, 6.309], [2.625, 2.438, 13.864], [6.073, 9.755, 6.979], [5.486, 0.261, 13.417], [9.519, 5.755, 8.873], [6.605, 8.215, 6.827], [3.15, 3.108, 7.345], [6.627, 10.364, 8.395], [1.504, 2.949, 9.273], [10.481, 7.232, 6.983], [4.273, 1.087, 22.564], [8.541, 3.888, 13.032], [0.77, 7.808, 23.953], [0.768, 9.062, 22.37], [3.558, 5.817, 16.317], [6.019, 5.223, 22.853], [0.732, 5.734, 18.858], [0.773, 6.336, 22.566], [6.019, 3.848, 24.323], [7.766, 9.064, 22.37], [9.52, 5.225, 22.853], [4.272, 2.556, 23.955], [6.326, 4.931, 20.732], [0.716, 7.846, 19.452], [0.869, 4.175, 20.21], [9.524, 0.084, 20.813], [7.77, 6.339, 22.563], [7.088, 6.895, 17.655], [7.906, 4.466, 18.614], [0.773, 3.81, 22.373], [5.413, -0.089, 20.581], [7.433, 1.737, 19.632], [1.616, 5.871, 16.939], [0.682, 0.892, 20.183], [2.214, 9.75, 17.175], [2.522, 1.409, 24.381], [2.52, 3.85, 24.332], [9.497, 4.993, 20.779], [7.533, 6.497, 19.517], [9.515, 1.41, 24.38], [2.522, 6.66, 24.381], [5.18, 3.64, 16.75], [3.188, -0.168, 12.201], [5.637, 5.548, 16.894], [1.367, 3.908, 16.956], [6.02, 9.1, 24.328], [7.77, 1.092, 22.555], [4.27, 6.338, 22.562], [2.522, 0.079, 20.8], [9.518, -0.026, 22.854], [4.464, 4.365, 20.134], [6.019, 6.657, 24.38], [9.52, 6.66, 24.379], [4.276, 9.063, 22.368], [4.267, 3.811, 22.372], [2.52, -0.026, 22.853], [6.152, 7.81, 20.128], [0.825, 9.887, 18.88], [0.769, 1.086, 22.57], [4.296, 8.587, 20.321], [4.272, 7.808, 23.953], [2.466, 7.757, 20.311], [2.52, 9.101, 24.322], [7.77, 2.558, 23.949], [3.746, 1.027, 19.496], [2.098, 2.454, 19.94], [7.77, 3.816, 22.367], [6.025, 1.407, 24.378], [7.769, 7.808, 23.954], [9.518, 3.851, 24.324], [6.022, -0.029, 22.852], [10.03, 2.651, 19.8], [4.886, 2.643, 19.321], [9.492, 0.637, 15.477], [8.125, 3.392, 20.308], [5.031, 1.187, 15.853], [0.77, 2.56, 23.957], [9.08, 7.745, 19.635], [2.521, 5.222, 22.858], [9.515, 9.101, 24.326], [4.77, 5.631, 18.705], [2.917, 1.165, 17.654], [1.289, 0.583, 12.846], [0.392, 0.039, 11.063], [6.343, 5.57, 13.101], [7.563, 9.903, 19.938], [9.398, 4.069, 16.931], [1.466, 7.83, 17.604], [7.108, 4.252, 13.983], [10.286, 5.904, 15.932], [3.28, 8.837, 15.748], [7.395, 0.58, 15.176], [4.059, 4.54, 13.234], [2.629, 4.982, 20.761], [6.748, 8.832, 16.255], [7.484, 4.702, 15.649], [6.661, 1.869, 17.498], [3.679, 7.257, 15.102], [0.804, 0.129, 16.074], [8.866, 1.984, 16.876], [3.266, 2.729, 16.094], [3.828, 9.57, 18.656], [7.882, 8.552, 12.848]]}, "run_times": ["melt and quench of 2 cells with the learned potential PET-MAD, 64 runs (165 atoms): 3,140 to 6,475 s each on 4 vCPUs (AMD EPYC, Intel Xeon).", "r²SCAN relaxation in VASP, 128 runs (165 atoms): 1,196 to 7,557 s each on 16 vCPUs (AMD EPYC, Intel Xeon).", "HSE06 single point in VASP, 4 runs (165 atoms): 1,632 to 2,377 s each on 16 vCPUs (AMD EPYC)."]}